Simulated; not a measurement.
{"formula": "Hf2ZnP", "space_group": "P2_1/m", "property": "orbital make-up of the electronic states", "method": {"name": "r²SCAN, with Löwdin's projections of the states", "program": "our DFT code", "known_error": "In our tests on 61 crystals, our DFT code and VASP agreed within 0.05 eV on a centre and 1 point on a share nine times in ten, but another choice of orbitals often changes a share by 10 to 60% of itself, and typically moves a centre by 0.1 eV, or by 0.3 for an early metal's d and 0.7 for a metal's p."}, "notes": ["Our DFT code projects the states on free atoms' orbitals, made orthogonal by Löwdin's method, and our own script averages over energy, so counts and shares are approximate.", "A shell's centre is the mean energy of the middle 80% of its filled states, over all its element's atoms, and its marks are the means around their 10% and 90% points. Its count includes its share of the bonds, so a formally empty shell has one too.", "In our tests against measurement (in arXiv:1505.05245 and arXiv:2007.11150), r²SCAN put the d states of Zn and Cd 1.6 to 3.2 eV too high.", "Energies are from the Fermi level, and states are counted down to −17 eV. A shell may have gaps between its marks, so its centre is a mean and needn't be a level. Weight in a distant band can pull a mark far out, and the centre too.", "Densities of states are of both spins, and are converged to about 5%, except beside narrow peaks and in dips. Those at the Fermi level are averaged over about 0.1 eV, so beside a steep edge they take in its tail.", "The rest of the states lies in shells that aren't named, such as most elements' outer s, or in no orbital, as between the atoms. Most metals' empty p shells aren't projected on, so their neighbours' counts and shares take in part of that weight.", "These states are calculated without spin–orbit coupling, which would split Hf 5d."], "values": {"filled_shells": {"Hf 5d": {"electrons_per_atom": 3.4, "centre_eV": -2.41, "lower_mark_eV": -7.3, "upper_mark_eV": -0.5}, "Zn 3d": {"electrons_per_atom": 9.9, "centre_eV": -7.88, "lower_mark_eV": -8.1, "upper_mark_eV": -7.4}, "P 3p": {"electrons_per_atom": 3.8, "centre_eV": -4.73, "lower_mark_eV": -7.5, "upper_mark_eV": -2.5}}, "states_at_the_fermi_level_per_eV_per_atom": 0.45, "mean_states_per_eV_per_atom_in_ranges_from_the_fermi_level": {"−1.5 to 0 eV": 0.58, "−0.3 to 0 eV": 0.43, "0 to 0.3 eV": 0.38, "0 to 1.5 eV": 0.34}, "shares_at_the_fermi_level_percent": {"Hf 5d": 85, "P 3p": 3, "Zn 3d": 1, "the rest": 11}, "states_at_the_fermi_level_per_eV_per_atom_of_its_element": {"Hf 5d": 0.76, "Zn 3d": 0.024, "P 3p": 0.059}}, "structure": {"cell": {"a": 5.272, "b": 3.636, "c": 7.502, "beta": 110.19}, "sites": [["Hf", "2e", 0.2035, 0.25, 0.4184], ["Hf", "2e", 0.7318, 0.25, 0.9357], ["Zn", "2e", 0.6217, 0.25, 0.2909], ["P", "2e", 0.1338, 0.25, 0.792]], "relaxed_in": "r²SCAN", "starting_structure": "a calculated one from the Alexandria database"}, "ground_state": {"method": "r²SCAN", "program": "our DFT code", "energy_above_hull_meV_per_atom": 61, "magnetic_order": "none"}, "notes_on_the_results": {"notes": ["Within 1.5 eV of the Fermi level the density of states, per eV and atom and averaged over about 0.1 eV, is highest (0.93) at −1.45 eV. It stays above half of that from −1.93 to −0.48 eV, which reaches beyond those 1.5 eV. Within 1.5 eV of the Fermi level it is lowest (0.23) at +0.50 eV."]}, "run_times": {"this_property": ["Our DFT code, r²SCAN single point with density of states (8 atoms, 350 k-points, 2,340-point k-mesh for the density of states): 42 s on 16 vCPUs (AMD EPYC)."]}}